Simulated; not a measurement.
{"formula": "YVO3", "space_group": "Pnma", "property": "a calculation that gave no result", "of": {"calculation": "spin-polarised G₀W₀", "settings": {"start": "r²SCAN"}}, "method": {"name": "spin-polarised G₀W₀, for the crystal as relaxed in r²SCAN+U (U = 1 eV on V)", "program": "VASP 6.6.1"}, "notes": ["The remaining notes are on the crystal's structure and ground state.", "In our tests on oxides, the gap in r²SCAN with a U missed measured ones by 0.5 eV on average, and was about as often too wide as too narrow.", "r²SCAN+U can choose the wrong magnetic order, or give one to a crystal that really has none."], "structure": {"cell": {"a": 5.683, "b": 7.534, "c": 5.273}, "sites": [["Y", "4c", 0.0711, 0.25, 0.4808], ["V", "4a", 0, 0, 0], ["O", "4c", 0.4559, 0.25, 0.6141], ["O", "8d", 0.189, 0.5567, 0.695]], "relaxed_in": "r²SCAN+U (U = 1 eV on V)", "starting_structure": "a measured one from the Crystallography Open Database"}, "ground_state": {"method": "r²SCAN+U", "program": "our DFT code", "energy_above_hull_meV_per_atom": 0, "magnetic_order": "ferromagnetic"}, "notes_on_the_results": {"notes": ["In VASP the d electrons didn't stay in the orbitals that they fill in the ground state."]}, "run_times": {"this_calculation": ["VASP, G₀W₀@r²SCAN quasiparticle energies with ground states in r²SCAN+U and r²SCAN, 2 runs (20 atoms, 592 bands, 100 eV screening cutoff, spin-polarised): 5.0 min (2 k-points) and 11 min (4 k-points) on 16 vCPUs.", "VASP, G₀W₀@r²SCAN+U quasiparticle energies with their ground state (20 atoms, 2 k-points, 592 bands, 100 eV screening cutoff, spin-polarised): 5.8 min on 16 vCPUs (AMD EPYC).", "Together these used 5.9 vCPU-hours."]}}